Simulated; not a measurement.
{"material": "amorphous Sb₅₄Ge₁₅Se₃₁", "nominal_atomic_percent": {"Ge": 15.0, "Sb": 54.0, "Se": 31.0}, "how_its_cells_were_made": "A learned potential (a NEP) cooled 6 melts of about 100 atoms (starting temperature 1200 K) at 0.7 K/ps, under 0.3 GPa, and another, PET-MAD, annealed them. VASP, in r²SCAN+rVV10 without spin, then relaxed each glass's atoms and volume at 0 K. The melts were cooled under a load, which was chosen to bring six trial glasses near their measured densities. So fast a quench leaves more disorder than a real glass has, and the composition may really crystallise or unmix.", "cell": "Number 2 of 6. One cell's values scatter about the glass's.", "atoms_in_the_cell": {"Ge": 15, "Sb": 54, "Se": 31}, "structure": {"method": "A learned potential's quench, last relaxed in r²SCAN+rVV10 by our DFT code.", "cubic_cell_side_angstrom": 14.382, "positions_angstrom": {"Ge": [[7.34, 6.96, 0.48], [8.75, 2.51, 1.52], [7.68, 3.89, 10.13], [1.12, 8.61, 4.28], [2.11, 2.51, 5.34], [9.79, 5.31, 7.78], [4.14, 7.48, 13.64], [10.83, 9.26, 12.89], [10.53, 8.42, 0.8], [12.86, 2.81, 6.99], [7.98, 4.33, 3.08], [11.08, 10.95, 7.37], [7.52, 11.0, 5.71], [13.3, 11.66, 4.78], [4.47, 0.21, 1.17]], "Sb": [[14.32, 6.15, 8.8], [6.02, 4.27, 6.64], [13.16, 8.18, 1.24], [8.62, 11.23, 10.08], [4.51, 11.55, 8.68], [8.6, 0.18, 2.87], [9.63, 12.71, 5.83], [12.15, 8.02, 9.62], [2.89, 10.67, 6.35], [5.4, 0.17, 4.82], [4.73, 11.84, 12.99], [1.36, 2.48, 11.2], [8.36, 14.04, 13.21], [14.15, 5.05, 0.13], [4.08, 5.35, 9.23], [5.5, 8.17, 3.92], [6.85, 9.87, 8.17], [6.74, 6.43, 9.86], [4.67, 2.05, 8.22], [1.18, 13.62, 0.02], [0.76, 10.74, 8.26], [14.11, 13.47, 8.55], [12.43, 0.88, 2.73], [1.26, 4.92, 2.62], [3.76, 4.66, 4.79], [0.93, 2.42, 14.09], [14.06, 10.94, 11.74], [12.01, 0.91, 13.57], [7.57, 6.72, 7.06], [7.23, 2.29, 13.72], [11.81, 4.44, 4.0], [8.28, 8.8, 4.35], [13.27, 11.14, 1.26], [3.52, 4.22, 11.85], [1.8, 6.39, 12.77], [8.84, 10.19, 1.88], [4.3, 9.22, 1.45], [3.24, 3.95, 0.69], [13.48, 4.25, 10.84], [2.29, 7.57, 9.73], [5.49, 11.81, 4.06], [3.75, 8.02, 7.18], [10.19, 0.9, 11.33], [6.57, 13.02, 11.17], [3.09, 10.47, 11.06], [3.58, 0.1, 13.01], [2.65, 14.25, 5.72], [6.15, 13.99, 7.52], [5.87, 5.81, 2.39], [11.36, 3.02, 1.08], [6.6, 12.95, 1.55], [10.64, 13.49, 1.17], [11.01, 1.87, 5.04], [9.36, 3.51, 12.19]], "Se": [[2.1, 7.85, 2.16], [12.65, 7.83, 12.26], [4.74, 2.36, 2.18], [0.67, 11.12, 3.28], [4.94, 8.75, 11.71], [13.28, 9.98, 6.52], [6.02, 5.91, 13.16], [12.35, 2.38, 9.32], [9.58, 6.35, 0.0], [11.31, 11.29, 3.61], [5.95, 2.23, 10.51], [2.65, 13.51, 2.25], [11.99, 5.2, 6.62], [0.85, 3.0, 7.32], [7.37, 2.92, 4.89], [8.92, 3.12, 8.21], [13.17, 7.81, 3.77], [8.72, 14.0, 7.99], [1.12, 10.8, 14.03], [11.9, 12.11, 9.31], [10.57, 5.96, 9.95], [0.21, 13.42, 11.4], [8.95, 9.0, 11.45], [11.75, 11.49, 12.9], [0.65, 2.43, 3.42], [9.65, 5.86, 3.85], [2.77, 14.33, 8.32], [7.04, 9.35, 0.19], [13.46, 13.74, 5.83], [10.12, 8.82, 7.52], [2.14, 6.37, 5.9]]}}, "density": {"method": "The volume that VASP's r²SCAN+rVV10 gave after the learned potential's quench.", "known_error": "It was about 4% under the measured density in 32 chalcogenide glasses and films.", "g_per_cm3": 5.64}, "thermal_conductivity": {"method": "Calculated by the harmonic theory of Allen and Feldman, in r²SCAN+rVV10 without spin, by our plane-wave PAW DFT code. That relaxed the cell's atoms again at its volume, to 0.003 eV/Å, and found its force constants by perturbation theory, at 300 eV and Γ. They were interpolated to 4×4×4 wavevectors. The long-ranged forces of the Born charges are left out in this cell, where the filled and empty levels at that k-point, which may be a defect's, lie within 0.5 eV, and the levels there are smeared by 0.05 eV. A mode's diffusivity sums its couplings to the others by the heat flux, and we gave that sum's delta function a Gaussian's standard deviation of 0.34 meV, which is four spacings of the lower half of the modes. The modes have Bose–Einstein statistics, and the structure is frozen at every temperature. Anharmonicity, the long free paths of sound waves, any electrons' heat and a film's interfaces are left out.", "known_error": "It usually reads low, and it failed its check on changes. For about 35 chalcogenide glasses and films at room temperature, it gave a median of about 0.75 of the measured value, and 0.6 to 1.15 for eight in ten. Most bulk selenides read about 0.7, as did Ge₂Sb₂Te₅, the best-measured film, while one laboratory's films and two Te-rich glasses mostly read high. It followed the changes among bulk Ge–Ga–Se glasses, but among like tellurides it did worse than assuming none. Other temperatures are unchecked, and many such glasses soften or crystallise below 600 K.", "at_300_k_w_per_m_k": 0.162, "along_x_y_and_z_at_300_k_w_per_m_k": [0.169, 0.14, 0.178], "by_temperature_w_per_m_k": {"100 K": 0.152, "150 K": 0.158, "200 K": 0.161, "250 K": 0.162, "300 K": 0.162, "400 K": 0.163, "500 K": 0.163, "600 K": 0.163}}, "run_times": ["r²SCAN+rVV10 relaxation, perturbation theory and Allen–Feldman sums in our DFT code (100 atoms): 980 s on 16 vCPUs (AMD EPYC)."]}